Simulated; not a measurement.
{"formula": "Zr5MnSb2", "space_group": "I4/mcm", "property": "orbital make-up of the electronic states", "method": {"name": "r²SCAN, with Löwdin's projections of the states", "program": "our DFT code", "known_error": "In our tests on 61 crystals, our DFT code and VASP agreed within 0.05 eV on a centre and 1 point on a share nine times in ten, but another choice of orbitals often changes a share by 10 to 60% of itself, and typically moves a centre by 0.1 eV, or by 0.3 for an early metal's d and 0.7 for a metal's p."}, "notes": ["Our DFT code projects the states on free atoms' orbitals, made orthogonal by Löwdin's method, and our own script averages over energy, so counts and shares are approximate.", "A shell's centre is the mean energy of the middle 80% of its filled states, over all its element's atoms, and its marks are the means around their 10% and 90% points. Its count includes its share of the bonds, so a formally empty shell has one too.", "Energies are from the Fermi level, and states are counted down to −12 eV, or −17 for Zr 4d, Sb 5s and Sb 5p. A shell may have gaps between its marks, so its centre is a mean and needn't be a level. Weight in a distant band can pull a mark far out, and the centre too.", "Densities of states are of both spins, and are converged to about 5%, except beside narrow peaks and in dips. Those at the Fermi level are averaged over about 0.1 eV, so beside a steep edge they take in its tail.", "The rest of the states lies in shells that aren't named, such as most elements' outer s, or in no orbital, as between the atoms. Most metals' empty p shells aren't projected on, so their neighbours' counts and shares take in part of that weight.", "These states are calculated without spin–orbit coupling, which would split Sb 5p.", "The remaining notes are on the crystal's structure and ground state.", "r²SCAN can give a metal moments that are too large, or that the real one lacks, and can choose the wrong order."], "values": {"filled_shells": {"Zr 4d": {"electrons_per_atom": 3.2, "centre_eV": -1.64, "lower_mark_eV": -4.6, "upper_mark_eV": -0.3}, "Mn 3d": {"electrons_per_atom": 5.5, "centre_eV": -2.88, "lower_mark_eV": -3.5, "upper_mark_eV": -0.9}, "Sb 5s": {"electrons_per_atom": 1.5, "centre_eV": -10.22, "lower_mark_eV": -10.8, "upper_mark_eV": -8.4}, "Sb 5p": {"electrons_per_atom": 3.7, "centre_eV": -3.62, "lower_mark_eV": -5.0, "upper_mark_eV": -1.9}}, "states_at_the_fermi_level_per_eV_per_atom": 0.62, "mean_states_per_eV_per_atom_in_ranges_from_the_fermi_level": {"−1.5 to 0 eV": 1.03, "−0.3 to 0 eV": 0.82, "0 to 0.3 eV": 0.55, "0 to 1.5 eV": 0.78}, "shares_at_the_fermi_level_percent": {"Zr 4d": 80, "Mn 3d": 7, "Sb 5p": 3, "the rest": 10}, "states_at_the_fermi_level_per_eV_per_atom_of_its_element": {"Zr 4d": 0.8, "Mn 3d": 0.32, "Sb 5s": 0.007, "Sb 5p": 0.081}}, "structure": {"cell": {"a": 11.17, "c": 5.524}, "sites": [["Zr", "4b", 0, 0.5, 0.25], ["Zr", "16k", 0.0767, 0.2123, 0], ["Mn", "4a", 0, 0, 0.25], ["Sb", "8h", 0.1625, 0.6625, 0]], "relaxed_in": "r²SCAN", "starting_structure": "a calculated one, made by putting other elements into a structure from the Materials Project or the Crystallography Open Database and relaxing it with the learned potential PET-OMat"}, "ground_state": {"method": "r²SCAN", "program": "our DFT code", "energy_above_hull_meV_per_atom": 4, "magnetic_order": "antiferromagnetic"}, "notes_on_the_results": {"notes": ["Within 1.5 eV of the Fermi level the density of states, per eV and atom and averaged over about 0.1 eV, is highest (1.34) at −0.75 eV. It stays above half of that from −1.63 to −0.03 eV, which reaches beyond those 1.5 eV. Within 1.5 eV of the Fermi level it is lowest (0.51) at +0.15 eV.", "The remaining notes are on the crystal's structure and ground state.", "Against the structure on which the magnetic orders were first compared, the lowest one's relaxation shifts atoms by up to 0.04 Å."]}, "run_times": {"this_property": ["Our DFT code, r²SCAN single point with density of states (32 atoms, 112 k-points, 432-point k-mesh for the density of states, spin-polarised): 7.7 min on 16 vCPUs (AMD EPYC)."]}}